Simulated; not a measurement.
{"material": "amorphous Sn₇₁Mg₂₉ oxide", "family": "amorphous oxide semiconductors", "design": {"base": "Sn", "second": "Mg", "second_percent": 29, "third": null, "third_percent": 0, "fourth": null, "fourth_percent": 0}, "nominal_atomic_percent": {"Mg": 10.7, "O": 63.1, "Sn": 26.2}, "method": "The learned potential PET-MAD-S 1.6 cooled 6 melts of about 99 atoms (starting temperature 3300 to 3800 K) at 73 to 240 K/ps, with its pressure corrected to DFT's, to 45% of their starting temperature, and then to 300 K in a few ps. r²SCAN+rVV10 then relaxed each glass's atoms and volume at 0 K. Springs kept the hot anions from pairing. So fast a quench leaves more disorder than a real glass has, and the composition may really crystallise or unmix. VASP then calculated the cells in r²SCAN+rVV10 at one k-point, without spin. A cell counts as relaxed if no force is over 0.15 eV/Å. A learned potential proposes how the ions follow a strain or a field, and directions in which it slides are pinned. That can leave one cell's modulus a fifth too high. The moduli are Voigt's averages, an upper bound. Neighbours are counted within 1.32 times the cation's usual distance to its three nearest anions, and their means are over the cations. The mean bond length averages each kind of bond's median. The formation energy is from the elements' crystals and molecules, whose runs had their own cutoff and k-meshes, with no correction. The electrons' responses are plain r²SCAN's. ε∞ is from our DFT code, by perturbation theory on a 3×3×3 mesh, with the cells as VASP had relaxed them. The ions' part of κ is VASP's, with Born charges from a finite field at one k-point. The spectrum is VASP's, of independent electrons on a 3×3×3 mesh, with the empty bands raised by HSE06's shift. Tauc's line is fitted where α is 30,000 to 200,000 per cm, and no gap is given where it ends well below the cells' lowest transitions. The index is at 633 nm, from our DFT code's ε∞, with that spectrum's dispersion.", "check_against_measurements": {"summary": "Against measurements on dense films and bulk glasses of oxides and oxynitrides, this method's mean error, and its root-mean-square error in a change, were: density 1% low and 5% (45 cases); Young's modulus 18% low and 21% (29 cases); index 1% high and 3% (34 cases); dielectric constant κ 3% low and 37% (76 cases); Tauc gap 13% low and 23% (31 cases, and 1 with no value). Over amorphous materials of all sorts, they were 1% high and 2% for 50 bond lengths, and 1% high and 13% for 53 coordination numbers. No formation energy or thermal conductivity was compared. Those cases had ε∞ from VASP's finite field at one k-point, so the index and κ with our DFT code's ε∞ haven't been compared with measurements.", "properties": {"density": {"bar": "met", "least_change_taken_as_resolved": "12%"}, "Young's modulus": {"bar": "missed, with an error in a change of 21% (23% among films), against a bar of 11% and 64% for predicting no change", "least_change_taken_as_resolved": "26%"}, "refractive index": {"bar": "missed, with an error in a change of 4.1% among films, against a bar of 3.5% and 19% for predicting no change", "least_change_taken_as_resolved": "7%"}, "dielectric constant κ": {"bar": "missed, with an error in a change of 37% (45% among films), against a bar of 15% and 90% for predicting no change", "least_change_taken_as_resolved": "57%"}, "mean bond length": {"bar": "missed, with an error in a change of 2.7% among films, against a bar of 2% and 22% for predicting no change", "least_change_taken_as_resolved": "4%"}, "mean coordination number": {"bar": "missed, with an error in a change of 13% (15% among films), against a bar of 10% and 69% for predicting no change", "least_change_taken_as_resolved": "17%"}}}, "density_g_per_cm3": {"mean": 5.875, "standard_error": 0.022, "cells": 6}, "youngs_modulus_gpa": {"mean": 134.758, "standard_error": 3.631, "cells": 6}, "refractive_index": {"mean": 2.033, "standard_error": 0.011, "cells": 4}, "static_dielectric_constant": {"mean": 13.514, "standard_error": 0.432, "cells": 4}, "mean_coordination": {"mean": 5.65, "standard_error": 0.037, "cells": 6}, "mean_bond_length_angstrom": {"mean": 2.063, "standard_error": 0.003, "cells": 6}, "formation_energy_ev_per_atom": {"mean": -2.015, "standard_error": 0.006, "cells": 6}, "reuss_lower_bound_on_youngs_modulus_gpa": 124.921, "neighbours": {"Mg": {"O": {"number": 5.25, "median_distance_angstrom": 2.057}}, "O": {"Mg": {"number": 0.894, "median_distance_angstrom": 2.057}, "Sn": {"number": 2.412, "median_distance_angstrom": 2.065}}, "Sn": {"O": {"number": 5.814, "median_distance_angstrom": 2.065}}}, "notes_on_the_results": {"remarks": ["1 of the 6 melts showed Bragg peaks at first, and ended amorphous only when cooled again, faster.", "HSE06's highest filled and lowest empty levels at Γ, which may be a defect's, lie 2.55, 2.77, 2.43, 2.72 eV apart in the cells. It puts the six levels on each side of the gap 1.13 eV further apart, on average, than r²SCAN does.", "No Tauc gap is given, since the fitted line ends below the cells' lowest transitions.", "The cells' own indices are 2.052, 2.009, 2.018, 2.050, and those cells' mean density is 5.866 g/cm³."]}, "run_times": ["r²SCAN response to a field in our DFT code, 4 runs (98 to 100 atoms): 24 to 29 s each on one H100."]}